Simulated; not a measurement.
{"formula": "Ca5In", "space_group": "P4/mmm", "property": "Bader charges", "method": {"name": "r²SCAN, with Bader's analysis of the density", "program": "our DFT code", "known_error": "In our tests on over 100 crystals, our DFT code's and VASP's mean charges of an element differed by 0.01 e in the median, and by about 0.3 e at most, in perchlorates, where our DFT code's match a calculation with all the electrons."}, "notes": ["Sites are numbered by element in the order of the structure's list, and are given only where an element's atoms differ by 0.05 e or more.", "A Bader charge is not an oxidation state: in a salt it's usually smaller, and in an alloy it also counts how the atoms share the space.", "Our own script averages the atoms' charges, and gives any maximum of the density on a bond between two like atoms of a non-metal or metalloid to those atoms.", "Electrons between the atoms, as in an electride, count as an atom's unless the density has a maximum there."], "values": {"mean_charges_e": {"Ca": 0.42, "In": -2.08}, "charges_of_unlike_sites_e": {"Ca1": 0.19, "Ca2": 1.03, "Ca3": -0.08}, "mean_basin_volumes_Å3": {"Ca": 34.7, "In": 55.0}}, "structure": {"cell": {"a": 3.925, "c": 14.827}, "sites": [["Ca", "1a", 0, 0, 0], ["Ca", "2g", 0, 0, 0.3765], ["Ca", "2h", 0.5, 0.5, 0.186], ["In", "1d", 0.5, 0.5, 0.5]], "relaxed_in": "r²SCAN", "starting_structure": "a calculated one from the Alexandria database"}, "ground_state": {"method": "r²SCAN", "program": "our DFT code", "energy_above_hull_meV_per_atom": 59, "magnetic_order": "none"}, "run_times": {"this_property": ["Our DFT code, r²SCAN single point with Bader charges (6 atoms, 392 k-points): 19 s on 4 vCPUs (AMD EPYC)."]}}